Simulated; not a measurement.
{"formula": "CeMg2Si2", "space_group": "P4/mmm", "property": "orbital make-up of the electronic states", "method": {"name": "r²SCAN, with Löwdin's projections of the states", "program": "our DFT code", "known_error": "In our tests on 61 crystals, our DFT code and VASP agreed within 0.05 eV on a centre and 1 point on a share nine times in ten, but another choice of orbitals often changes a share by 10 to 60% of itself, and typically moves a centre by 0.1 eV, or by 0.3 for an early metal's d and 0.7 for a metal's p."}, "notes": ["Our DFT code projects the states on free atoms' orbitals, made orthogonal by Löwdin's method, and our own script averages over energy, so counts and shares are approximate.", "A shell's centre is the mean energy of the middle 80% of its filled states, over all its element's atoms, and its marks are the means around their 10% and 90% points. Its count includes its share of the bonds, so a formally empty shell has one too.", "Energies are from the Fermi level, and states are counted down to −12 eV, or −17 for Ce 5d and Si 3p. A shell may have gaps between its marks, so its centre is a mean and needn't be a level. Weight in a distant band can pull a mark far out, and the centre too.", "Densities of states are of both spins, and are converged to about 5%, except beside narrow peaks and in dips. Those at the Fermi level are averaged over about 0.1 eV, so beside a steep edge they take in its tail.", "The rest of the states lies in shells that aren't named, such as most elements' outer s, or in no orbital, as between the atoms. Most metals' empty p shells aren't projected on, so their neighbours' counts and shares take in part of that weight.", "The d shell of Ce is wide enough to take in part of the neighbours' states, so its weight in the filled states and at the Fermi level can be too high.", "These states are calculated without spin–orbit coupling, which would split Ce 4f.", "The remaining notes are on the crystal's structure and ground state.", "r²SCAN leaves the 4f electron of trivalent Ce at the Fermi level, which can make an insulator a metal. A partly filled 4f shell has several states in r²SCAN, and a calculation can end in one that is up to 0.1 eV per atom above the lowest.", "r²SCAN can give a metal moments that are too large, or that the real one lacks, and can choose the wrong order."], "values": {"filled_shells": {"Ce 5d": {"electrons_per_atom": 2.5, "centre_eV": -2.29, "lower_mark_eV": -7.0, "upper_mark_eV": -0.5}, "Ce 4f": {"electrons_per_atom": 1.2, "centre_eV": -0.3, "lower_mark_eV": -1.5, "upper_mark_eV": 0.0}, "Si 3p": {"electrons_per_atom": 3.4, "centre_eV": -2.77, "lower_mark_eV": -6.0, "upper_mark_eV": -0.9}}, "states_at_the_fermi_level_per_eV_per_atom": 0.51, "mean_states_per_eV_per_atom_in_ranges_from_the_fermi_level": {"−1.5 to 0 eV": 0.52, "−0.3 to 0 eV": 0.8, "0 to 0.3 eV": 0.52, "0 to 1.5 eV": 1.49}, "shares_at_the_fermi_level_percent": {"Ce 4f": 70, "Ce 5d": 12, "Si 3p": 11, "the rest": 8}, "states_at_the_fermi_level_per_eV_per_atom_of_its_element": {"Ce 5d": 0.3, "Ce 4f": 1.79, "Si 3p": 0.14}}, "structure": {"cell": {"a": 4.237, "c": 5.83}, "sites": [["Ce", "1a", 0, 0, 0], ["Mg", "2e", 0, 0.5, 0.5], ["Si", "2h", 0.5, 0.5, 0.197]], "relaxed_in": "r²SCAN", "starting_structure": "a calculated one from the Materials Project"}, "ground_state": {"method": "r²SCAN", "program": "our DFT code", "energy_above_hull_meV_per_atom": 0, "magnetic_order": "antiferromagnetic"}, "notes_on_the_results": {"notes": ["Within 1.5 eV of the Fermi level the density of states, per eV and atom and averaged over about 0.1 eV, is highest (3.03) at +1.45 eV. Within 1.5 eV of the Fermi level it is lowest (0.37) at +0.10 eV."]}, "run_times": {"this_property": ["Our DFT code, r²SCAN single point with density of states (10 atoms, 225 k-points, 1,600-point k-mesh for the density of states, spin-polarised): 27 s on 16 vCPUs (AMD EPYC)."]}}